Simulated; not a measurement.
{"formula": "RbCu3Se2", "space_group": "P-3m1", "property": "refractive index and optical absorption", "method": {"name": "r²SCAN+rVV10 by independent particles, moved to HSE06's gap, without excitons, local fields, phonons or spin–orbit coupling", "program": "dft", "known_error": "In our tests on 54 crystals with direct gaps over 1.2 eV, it missed the refractive index measured below the gap by 3% on average, while Abbe numbers were about a quarter too high, and absorption near the edge was often only half the measured."}, "notes": ["The onsets share the error of HSE06's gap. In our tests on 80 compounds of Cu or Ag, HSE06 missed the measured gap by 0.35 eV on average, and was usually too narrow.", "Coordinates of k are in the reciprocal axes of the conventional cell.", "The remaining notes are on the crystal's structure and ground state.", "r²SCAN+rVV10 puts Cu's and Ag's filled d levels too high, so such a compound's gap is typically 0.6 to 1.1 eV too narrow, and can close."], "caution": "The crystal's structure or ground state is in some doubt; see the notes after the results.", "values": {"refractive_index_at_long_wavelengths": 2.32, "electronic_permittivity": 5.37, "refractive_index_at_589_nm": 2.58, "refractive_index_at_589_nm_by_polarisation": {"across c": 2.72, "along c": 2.27}, "birefringence_at_long_wavelengths": 0.224, "birefringence_at_589_nm": 0.454, "abbe_number": null, "onset_of_direct_absorption_at_1_per_μm_eV": 2.56, "onset_above_band_gap_eV": 0.27, "onset_of_direct_absorption_at_10_per_μm_eV": 2.6, "direct_absorption_at_589_nm_per_μm": 0, "efficiency_of_an_ideal_solar_cell_0.5_μm_thick_by_direct_absorption_percent": 10.0}, "structure": {"cell": {"a": 5.224, "c": 6.627}, "sites": [["Rb", "1a", 0, 0, 0], ["Cu", "3f", 0.5, 0, 0.5], ["Se", "2d", "1/3", "2/3", 0.2403]], "relaxed_in": "r²SCAN+rVV10", "starting_structure": "a calculated one, made by putting other elements into a structure from the Materials Project or the Crystallography Open Database and relaxing it with the learned potential PET-OMat"}, "ground_state": {"method": "r²SCAN+rVV10", "program": "dft", "energy_above_hull_meV_per_atom": 76, "magnetic_order": "none"}, "notes_on_the_results": {"notes": ["Every transition is moved up by 0.93 eV, which makes the least direct gap 2.56 eV, as in HSE06. The band gap in HSE06 is 2.29 eV, and without phonons nothing is absorbed between the two.", "The transition across r²SCAN+rVV10's least direct gap, at a point near k = (0, 0, 0.29), is allowed: its Kane energy 2|p|²/m is 3.06 eV, as a mean over polarisations (4.6 across c and 0.00 along c). That is summed over the 2 transitions within about 0.03 eV of the lowest.", "Some polarisation reaches 1 per μm at 2.56 eV, and at 3.75 eV all of them do, a spread of 1.19 eV. By axis, it is first reached at 2.56 eV across c and 3.75 eV along c.", "Up to 10 eV, the mean ε₂, smoothed by 0.1 eV, has peaks of 6.9 at 3.4 eV, 8.1 at 5.3 eV, 5.1 at 7.9 eV and 4.3 at 9.2 eV.", "The mean index rises by 0.6020 from 656 to 486 nm, for an Abbe number of 2.6, which doesn't count, since the crystal absorbs at or near those wavelengths.", "Sunlight (AM1.5G) offers 9.1 mA/cm² above the band gap of 2.29 eV, of which a film 500 nm thick on a mirror, with no reflection at its front, absorbs 5.5 by direct transitions. With only the radiative loss of a perfect absorber with that gap, a film's efficiency would be 10.0%.", "The remaining notes are on the crystal's structure and ground state.", "Another structure of this formula, one built by analogy in space group C2/m, lies 46 meV per atom below the crystal."]}, "run_times": {"this_property": ["HSE06 single point with band energies (6 atoms, 100 k-points, bands at 3 k-points): 24 s on 16 vCPUs (Intel Xeon).", "r²SCAN+rVV10 single point with independent-particle optics (6 atoms, 135 k-points, 78 bands, k·p interpolation between the k-points): 61 s on 4 vCPUs (Intel Xeon).", "r²SCAN+rVV10 single point with independent-particle optics (6 atoms, 135 k-points, 1 k-point for the optics, 12 empty bands): 30 s on 4 vCPUs (Intel Xeon).", "Together these used 12 vCPU-minutes."]}}